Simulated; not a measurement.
{"formula": "CoPt3Bi8", "space_group": "P2/m", "property": "electric field gradients and quadrupole couplings", "method": {"name": "r²SCAN+rVV10", "program": "dft", "known_error": "These runs use's own PAW data, which differ from the ground state's."}, "notes": ["Spin–orbit coupling is left out, which can move the gradients at and beside Pt and Bi. In our tests it moved some heavy elements' by next to nothing, and Bi's in Bi₂Se₃ by over half.", "The remaining notes are on the crystal's structure and ground state.", "r²SCAN puts the magnetic metals Cr, Fe and Co too low in energy beside many of their compounds, so one that has been made can seem unstable, most of all where that element is among its competing phases."], "caution": "Some of these results are doubtful; see the notes after them.", "values": {"sites": {"Co": {"Vzz_1e21_V_per_m2": null}, "Pt1": {"Vzz_1e21_V_per_m2": 2.05, "asymmetry": 0.6}, "Pt2": {"Vzz_1e21_V_per_m2": 4.71, "asymmetry": 0.49}, "Bi1": {"Vzz_1e21_V_per_m2": -9.06, "asymmetry": 0.06, "Vzz_axis": "towards a neighbouring Pt", "isotope": "209Bi", "quadrupole_coupling_size_MHz": 92.4, "highest_NQR_line_MHz": 15.4}, "Bi2": {"Vzz_1e21_V_per_m2": -36.9, "asymmetry": 0.41, "Vzz_axis": "towards a neighbouring Co", "isotope": "209Bi", "quadrupole_coupling_size_MHz": 377, "highest_NQR_line_MHz": 61.9}, "Bi3": {"Vzz_1e21_V_per_m2": 30.7, "asymmetry": 0.72, "Vzz_axis": "at 85° to its shortest bond (to Co)", "isotope": "209Bi", "quadrupole_coupling_size_MHz": 313, "highest_NQR_line_MHz": 49.9}, "Bi4": {"Vzz_1e21_V_per_m2": -15.4, "asymmetry": 0.76, "Vzz_axis": "towards a neighbouring Pt", "isotope": "209Bi", "quadrupole_coupling_size_MHz": 157, "highest_NQR_line_MHz": 24.9}}}, "structure": {"cell": {"a": 5.605, "b": 4.049, "c": 13.453, "beta": 90.16}, "sites": [["Co", "1a", 0, 0, 0], ["Pt", "1c", 0, 0, 0.5], ["Pt", "2n", 0.4996, 0.5, 0.7547], ["Bi", "2m", 0.2071, 0, 0.686], ["Bi", "2m", 0.2126, 0, 0.1698], ["Bi", "2n", 0.2691, 0.5, 0.9371], ["Bi", "2n", 0.2884, 0.5, 0.4294]], "relaxed_in": "r²SCAN+rVV10", "starting_structure": "a calculated one, made by putting other elements into a structure from the Materials Project or the Crystallography Open Database and relaxing it with the learned potential PET-OMat"}, "ground_state": {"method": "r²SCAN+rVV10", "program": "dft", "energy_above_hull_meV_per_atom": 50, "magnetic_order": "none"}, "notes_on_the_results": {"notes": ["The gradients are for atoms at rest. Vzz is the tensor's principal value of largest size. A coupling is the size of eQVzz/h, for the isotope's tabulated quadrupole moment Q (Stone, IAEA, INDC(NDS)-0833, 2021, and for Bi arXiv:2503.19488). A site's number counts its element's sites in the structure's order.", "In 10²¹ V/m², Vzz comes out as +0.16 (asymmetry 0.70) at Co. That isn't given as a value, since it changes much with the k-points.", "By Löwdin's projections in the DFT code, Bi2's p orbital along the axis of Vzz holds 1.15 electrons, and the two across it 1.03 each on average; Bi3's p orbital along the axis of Vzz holds 0.99 electrons, and the two across it 1.13 each on average; Bi4's p orbital along the axis of Vzz holds 1.11 electrons, and the two across it 1.04 each on average. These counts move charge from anions to cations, so they compare only between sites with like neighbours, and to about 0.03 electron. In our tests an imbalance of under 0.2 electron followed the gradient poorly.", "The gradient at Pt1 and Pt2 is what is left of large parts that cancel.", "At Pt1 and Pt2, a coarser mesh of k-points may change the gradient by up to a quarter, or by 0.04 × 10²¹ V/m² where it is small.", "We haven't compared a gradient at Pt1 and Pt2 with measurement, so the known error doesn't cover it."]}, "run_times": {"this_property": ["r²SCAN+rVV10 single point with electric field gradients (12 atoms, 624 k-points): 40 s on 16 vCPUs (Intel Xeon).", "r²SCAN+rVV10 single point with electric field gradients on a coarser k-mesh as a check (12 atoms, 280 k-points): 49 s on 4 vCPUs (Intel Xeon).", "r²SCAN+rVV10 single point (12 atoms, 280 k-points): 32 s on 16 vCPUs (AMD EPYC).", "Together these used 22 vCPU-minutes."]}}